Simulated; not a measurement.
{"material": "amorphous Si₇₅Zr₂₅ oxynitride with 62% N", "nominal_atomic_percent": {"N": 37.46, "O": 22.96, "Si": 29.68, "Zr": 9.89}, "how_its_cells_were_made": "The learned potential PET-MAD-S 1.6 cooled 6 melts of about 101 atoms (starting temperature 3600 to 4200 K) at 80 to 92 K/ps, with its pressure corrected to DFT's, to 45% of their starting temperature, and then to 300 K in a few ps. VASP, in r²SCAN+rVV10 without spin, then relaxed each glass's atoms and volume at 0 K. Springs kept the hot anions from pairing. So fast a quench leaves more disorder than a real glass has, and the composition may really crystallise or unmix.", "cell": "Number 6 of 6. One cell's values scatter about the glass's.", "atoms_in_the_cell": {"N": 36, "O": 24, "Si": 29, "Zr": 10}, "structure": {"method": "A learned potential's quench, last relaxed in r²SCAN+rVV10 by our DFT code.", "cubic_cell_side_angstrom": 10.554, "positions_angstrom": {"N": [[5.13, 5.97, 3.24], [2.03, 2.75, 3.68], [9.93, 6.19, 5.29], [3.7, 9.16, 4.96], [0.17, 3.82, 1.73], [10.01, 1.81, 3.38], [5.1, 4.32, 6.09], [7.08, 1.33, 3.96], [6.89, 1.42, 9.74], [7.26, 6.72, 1.38], [3.02, 4.39, 1.64], [0.93, 4.2, 7.32], [9.89, 6.8, 2.44], [0.94, 5.39, 9.91], [1.46, 1.69, 8.72], [1.47, 0.19, 4.54], [2.98, 8.83, 7.65], [7.98, 9.59, 7.91], [5.24, 3.25, 2.85], [1.3, 7.88, 4.29], [7.86, 2.72, 1.77], [0.78, 9.16, 1.48], [6.82, 4.28, 8.6], [8.91, 4.35, 3.89], [5.22, 10.09, 8.62], [0.2, 9.36, 6.69], [9.75, 2.92, 9.88], [9.39, 5.37, 7.99], [5.63, 8.52, 2.82], [4.05, 7.63, 9.99], [2.87, 10.08, 10.21], [5.71, 8.12, 6.7], [9.88, 0.03, 10.12], [2.35, 7.03, 1.96], [1.26, 6.75, 7.17], [3.84, 6.73, 5.69]], "O": [[5.3, 2.2, 7.69], [7.88, 9.97, 1.77], [0.4, 2.27, 5.89], [3.44, 5.24, 8.72], [7.55, 6.79, 4.02], [1.92, 5.22, 4.94], [9.26, 8.02, 0.09], [6.24, 9.06, 0.28], [4.08, 1.85, 9.83], [7.25, 6.95, 8.83], [5.07, 5.28, 0.61], [0.8, 8.43, 9.24], [7.44, 2.75, 6.34], [7.52, 5.51, 6.43], [8.71, 0.43, 5.67], [5.7, 0.73, 1.82], [4.15, 1.14, 4.44], [9.72, 9.26, 4.15], [9.6, 1.18, 7.83], [2.91, 2.81, 6.49], [6.23, 0.25, 6.27], [8.99, 5.22, 0.29], [3.13, 9.97, 2.56], [1.9, 1.28, 0.92]], "Si": [[6.42, 2.06, 2.57], [0.48, 5.53, 8.25], [9.3, 10.29, 7.08], [1.31, 8.41, 7.7], [6.45, 7.04, 2.78], [2.18, 10.17, 1.24], [1.74, 3.6, 2.3], [3.82, 9.09, 9.16], [2.6, 1.21, 9.94], [7.77, 5.63, 8.07], [9.1, 6.04, 3.84], [0.56, 9.33, 4.96], [1.46, 2.62, 7.19], [9.28, 3.21, 2.69], [7.26, 1.27, 5.6], [10.53, 9.07, 10.5], [8.88, 6.72, 1.04], [4.67, 4.66, 2.1], [10.35, 1.45, 9.26], [0.89, 7.66, 2.5], [6.22, 9.72, 1.81], [0.83, 1.76, 4.36], [5.36, 1.24, 8.98], [6.34, 9.55, 7.32], [4.03, 8.31, 6.35], [1.02, 6.48, 5.37], [6.14, 3.5, 7.22], [3.14, 10.47, 4.18], [10.4, 4.33, 0.11]], "Zr": [[9.49, 4.29, 6.09], [7.73, 3.19, 10.24], [5.85, 6.21, 5.46], [3.95, 3.01, 4.58], [8.78, 0.22, 3.38], [2.9, 5.94, 0.05], [3.62, 7.61, 3.51], [5.93, 6.97, 10.29], [3.09, 5.06, 6.84], [7.79, 10.14, 9.92]]}}, "density": {"method": "The volume that VASP's r²SCAN+rVV10 gave after the learned potential's quench.", "known_error": "It was 4% from the measured density (root mean square) in 45 oxide glasses and dense films.", "g_per_cm3": 3.69}, "thermal_conductivity": {"method": "Calculated by the harmonic theory of Allen and Feldman, in r²SCAN+rVV10 without spin, by our plane-wave PAW DFT code. That relaxed the cell's atoms again at its volume, to 0.003 eV/Å, and found its force constants by perturbation theory, at 500 eV and Γ. They were interpolated to 4×4×4 wavevectors, with the long-ranged forces of the Born charges. A mode's diffusivity sums its couplings to the others by the heat flux, and we gave that sum's delta function a Gaussian's standard deviation of 1.6 meV, which is four spacings of the lower half of the modes. The modes have Bose–Einstein statistics, and the structure is frozen at every temperature. Anharmonicity, the long free paths of sound waves, any electrons' heat and a film's interfaces are left out.", "known_error": "It usually reads low, and it failed its check on films. For about 55 bulk oxide glasses at room temperature, it gave a median 0.8 of the measured value, and 0.65 to 1.1 for eight in ten. About a quarter of those were measured as diffusivities, which we multiplied by our own heat capacities. For 19 oxide and nitride films the median was 0.8 too, but that range was 0.5 to 1.6, and it predicted the changes between one laboratory's films no better than assuming none. In–Zn and In–Ga–Zn oxides read 0.45 to 0.75, and no oxide of Hf or Zr could be checked. Other temperatures are nearly unchecked, and the cold values can be much lower still, as Si₃N₄'s was at 100 K.", "at_300_k_w_per_m_k": 1.0, "along_x_y_and_z_at_300_k_w_per_m_k": [0.961, 1.03, 1.01], "by_temperature_w_per_m_k": {"100 K": 0.41, "150 K": 0.622, "200 K": 0.784, "250 K": 0.907, "300 K": 1.0, "400 K": 1.13, "500 K": 1.2, "600 K": 1.25}}, "dielectric_response": {"method": "Perturbation theory in r²SCAN+rVV10 by our DFT code, on a shifted 2×2×2 mesh, with the ions' part from the harmonic modes at Γ. One soft mode can dominate that part in a cell.", "known_error": "These weren't themselves checked against measurements. In 356 oxide cells both constants were a median 2% above those of a method in VASP, whose static constant erred by about 25% against measured oxides. That one was 1.6 to 1.8 times too high for five of nine films with much La or Zr, and only 0.4 to 0.6 of the four highest measured constants, those of Nb₂O₅, SrTa₂O₆, LaLuO₃ and a bismuth borate.", "electronic_dielectric_constant": 4.22, "static_dielectric_constant": 10.9, "mean_born_charges_e": {"N": -2.57, "O": -2.16, "Si": 3.39, "Zr": 4.6}}, "run_times": ["r²SCAN+rVV10 relaxation, perturbation theory with a field and Allen–Feldman sums in our DFT code (99 atoms): 375 s on 16 vCPUs (AMD EPYC)."]}